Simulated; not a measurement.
{"formula": "Pb6Se5S", "space_group": "C2/m", "property": "refractive index and optical absorption", "method": {"name": "r²SCAN+rVV10 by independent particles, moved to HSE06's gap, without excitons, local fields, phonons or spin–orbit coupling", "program": "dft", "known_error": "In our test on PbTe, whose gap spin–orbit coupling nearly closes, this method falsely made it a solar cell of 28% efficiency."}, "notes": ["If p, d or f levels of Pb form a band edge, spin–orbit coupling mixes them, which can brighten a weak or forbidden transition, though not one that parity forbids.", "The onsets share the error of HSE06's gap. In our tests on 56 compounds of Tl, Pb or Bi, HSE06 without spin–orbit coupling missed the measured gap by 0.5 eV on average, and was usually too wide.", "The remaining notes are on the crystal's structure and ground state.", "Without spin–orbit coupling, the gap in r²SCAN+rVV10 of a compound of Pb, Bi or Po can be far wider than the real one, as it is in PbTe and Bi₂Te₃.", "With spin–orbit coupling a gap in r²SCAN+rVV10 is usually too narrow, so it needn't be nearer the real one than the gap without."], "caution": "Some of these results are doubtful; see the notes after them.", "values": {"refractive_index_at_long_wavelengths": 4.03, "electronic_permittivity": 16.3, "refractive_index_at_589_nm": 5.15, "birefringence_at_long_wavelengths": 0.005, "birefringence_at_589_nm": 0.01, "abbe_number": null, "onset_of_direct_absorption_at_1_per_μm_eV": 0.94, "onset_above_band_gap_eV": 0.21, "onset_of_direct_absorption_at_10_per_μm_eV": 1.79, "direct_absorption_at_589_nm_per_μm": 20, "efficiency_of_an_ideal_solar_cell_0.5_μm_thick_by_direct_absorption_percent": 21.1}, "structure": {"cell": {"a": 7.481, "b": 12.962, "c": 7.48, "beta": 109.49}, "sites": [["Pb", "4i", 0.2554, 0, 0.7465], ["Pb", "8j", 0.2458, 0.3364, 0.7469], ["Se", "2a", 0, 0, 0], ["Se", "4g", 0, 0.3307, 0], ["Se", "4h", 0, 0.1659, 0.5], ["S", "2d", 0, 0.5, 0.5]], "relaxed_in": "r²SCAN+rVV10", "starting_structure": "a calculated one from the Alexandria database"}, "ground_state": {"method": "r²SCAN+rVV10", "program": "dft", "energy_above_hull_meV_per_atom": 3, "magnetic_order": "none"}, "notes_on_the_results": {"notes": ["Spin–orbit coupling takes much of HSE06's gap, so this spectrum, which lacks it, may be far from the real one.", "Every transition is moved up by 0.17 eV, which makes the least direct gap 0.74 eV, as in HSE06. That is also its band gap, to within 0.02 eV.", "The transition across r²SCAN+rVV10's least direct gap, at Γ, is weak: its Kane energy 2|p|²/m is 0.86 eV, as a mean over polarisations. The first transition at that point whose mean Kane energy is 1 eV or more lies 1.39 eV higher.", "Up to 8 eV, the mean ε₂, smoothed by 0.1 eV, has peaks of 41 at 3.1 eV and 3.6 at 7.6 eV.", "Light of 589 nm lies above the direct gap, so the index there is the real part of a complex one, which we haven't tested and which can change fast with the wavelength. The mean index rises by 0.6649 from 656 to 486 nm, for an Abbe number of 6.3, which doesn't count, since the crystal absorbs at or near those wavelengths.", "Sunlight (AM1.5G) offers 58.8 mA/cm² above the band gap of 0.73 eV, of which a film 500 nm thick on a mirror, with no reflection at its front, absorbs 51.0. With only the radiative loss of a perfect absorber with that gap, a film's efficiency would be 21.1%.", "Spin–orbit coupling, which is left out, narrows the least direct gap by 0.56 eV, and may move the onsets by as much. A solar cell's efficiency could be far from this one.", "Spin–orbit coupling may invert these bands, which would make this spectrum's edge false."]}, "run_times": {"this_property": ["HSE06 single point with band energies (12 atoms, 60 k-points, bands at 3 k-points): 36 s on 32 vCPUs (Intel Xeon).", "r²SCAN+rVV10 single point with independent-particle optics (12 atoms, 96 k-points, 24-point k-mesh for the optics, 146 bands, k·p interpolation between the k-points): 24 s on 16 vCPUs (AMD EPYC).", "r²SCAN+rVV10 single point with independent-particle optics (12 atoms, 96 k-points, 1 k-point for the optics, 20 empty bands): 28 s on 16 vCPUs (Intel Xeon).", "Together these used 33 vCPU-minutes."]}}